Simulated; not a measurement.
{"formula": "MgHfO3", "space_group": "R-3", "property": "quasiparticle band gap", "method": {"name": "G₀W₀ from r²SCAN, without phonons or spin–orbit coupling, but for the values that name the coupling", "program": "dft", "known_error": "In our tests on 47 oxides of early transition metals, G₀W₀ from r²SCAN was nearly always too wide: by 0.3 eV on average against ten band gaps, and by 1.2 against 37 edges of absorption. With Ti, V or Cr that is probably partly because our basis is incomplete."}, "notes": ["For the gap with spin–orbit coupling, each band edge is moved as the coupling moves it in r²SCAN.", "Excitons absorb light below this gap: by some tens of meV in a covalent semiconductor, by up to several tenths of an eV in an oxide, and by 1 to 4 eV where molecular ions or separate groups, such as NO₂⁻ or VO₄³⁻, hold them.", "The DFT code gives the quasiparticle levels, and our own scripts extrapolate them in plane waves and k-points and interpolate them onto a denser mesh of k-points.", "Coordinates of k are in the reciprocal axes of the conventional cell."], "caution": "Some of these results are doubtful; see the notes after them.", "structure": {"cell": {"a": 5.303, "c": 14.121}, "sites": [["Mg", "6c", 0, 0, 0.145], ["Hf", "6c", 0, 0, 0.3564], ["O", "18f", 0.0057, 0.3028, 0.2513]], "relaxed_in": "r²SCAN", "starting_structure": "a calculated one from the Alexandria database"}, "values": {"band_gap_eV": 7.62, "gap_type": "direct, or nearly so", "valence_top_at": "Γ", "conduction_bottom_at": "Γ", "least_direct_gap_eV": 7.62, "numerical_error_eV": 0.09, "quasiparticle_weight_at_valence_top": 0.79, "quasiparticle_weight_at_conduction_bottom": 0.84, "gap_between_the_same_states_in_r²SCAN_eV": 5.77, "gap_between_the_same_states_with_bare_exchange_eV": 15.5, "band_gap_with_spin_orbit_eV": 7.59, "least_direct_gap_with_spin_orbit_eV": 7.59}, "ground_state": {"method": "r²SCAN", "program": "dft", "energy_above_hull_meV_per_atom": 56, "band_gap_eV": 5.62, "band_gap_with_spin_orbit_eV": 5.61, "magnetic_order": "none"}, "notes_on_the_results": {"notes": ["Other k-points, in another valley or along a flat band, lie so near an edge in energy that whether the gap is direct is too close to tell. Taken at face value, the valence band is about as high at a point near k = (0.29, 0.21, 0.33) as at Γ, and the conduction band is 0.04 eV higher at a point near k = (0.22, 0.34, 0.58) than at Γ.", "In r²SCAN the valence-band top is at a point near k = (0.29, 0.24, 0.38), where G₀W₀'s band is too near its own top to tell which is higher.", "In r²SCAN the conduction-band bottom is at a point near k = (0.22, 0.34, 0.58), where G₀W₀'s band is too near its own bottom to tell which is lower.", "In r²SCAN, G₀W₀'s two edge states lie 0.15 eV farther apart than r²SCAN's own band edges.", "On 64 k-points, with the screening and the empty bands cut off at 100 eV, G₀W₀'s gap is an unconverged 7.12 eV. Extrapolating the mesh, from 27 and 64 points, changes that by 0.00 eV. Extrapolating the basis, by runs with harder PAW files and cutoffs of up to 260 eV on a coarser mesh, and by a remainder that is fitted to higher cutoffs in small cells, changes it by +0.50 eV. The numerical error is about ±0.09 eV, mostly from the basis.", "Leaving out phonons usually makes so wide a gap wider than the real one, but G₀W₀ itself can fall short here, and the two errors then partly cancel: against measured gaps with the phonons' narrowing removed, G₀W₀ from r²SCAN was 0.3 eV too narrow in MgO and 0.9 in LiF.", "Spin–orbit coupling changes r²SCAN's gap by under 0.02 eV.", "The remaining notes are on the crystal's structure and ground state.", "Another structure of this formula, one from Alexandria in space group R3c, lies 24 meV per atom below the crystal."]}, "run_times": {"this_property": ["G₀W₀@r²SCAN quasiparticle energies with their ground state, 5 runs (10 atoms): from 10 s (4 k-points, 314 bands, 100 eV screening cutoff) to 38 s (4 k-points, 1,145 bands, 260 eV screening cutoff) on 4 vCPUs (Intel Xeon), summing to 1.8 min.", "G₀W₀@r²SCAN quasiparticle energies with their ground state (10 atoms, 4×4×4 k-mesh, 314 bands, 100 eV screening cutoff): 17 s on 16 vCPUs (Intel Xeon).", "r²SCAN single point with band energies, 2 runs (10 atoms, 98 k-points): 10 s (bands at 13 k-points) and 12 s (bands at 5 k-points) on 4 vCPUs (Intel Xeon).", "r²SCAN+SOC single point with band energies (10 atoms, 98 k-points, with a search for the band edges over many further k-points): 14 s on 16 vCPUs (Intel Xeon).", "Together these used 17 vCPU-minutes."]}}